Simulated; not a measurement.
{"formula": "Sr3Pd2Au2Sn4", "space_group": "Immm", "property": "Mössbauer parameters", "of": {"nucleus": "197Au"}, "method": {"name": "r²SCAN", "program": "dft", "known_error": "Those of linear gold(I) were 11 to 38% too small, and those of square-planar gold(III) up to 1.9 mm/s off, most of all where the measured one is near zero."}, "notes": ["Spin–orbit coupling is left out, which can move the gradients at and beside Au and Sn. In our tests it moved some heavy elements' by next to nothing, and Bi's in Bi₂Se₃ by over half.", "The line was fitted to shifts from −1.47 to +2.45 mm/s, so one outside that range may be further off."], "values": {"sites": {"Au": {"isomer_shift_mm_per_s": null, "quadrupole_splitting_mm_per_s": 3.52, "Vzz_1e21_V_per_m2": 32.4, "asymmetry": 0.37, "Vzz_axis": "along a"}}}, "structure": {"cell": {"a": 4.671, "b": 4.743, "c": 26.457}, "sites": [["Sr", "2a", 0, 0, 0], ["Sr", "4j", 0.5, 0, 0.3481], ["Pd", "4i", 0, 0, 0.2498], ["Au", "4j", 0.5, 0, 0.1007], ["Sn", "4i", 0, 0, 0.4469], ["Sn", "4j", 0.5, 0, 0.2032]], "relaxed_in": "r²SCAN", "starting_structure": "a calculated one from the Open Quantum Materials Database"}, "ground_state": {"method": "r²SCAN", "program": "dft", "energy_above_hull_meV_per_atom": 33, "magnetic_order": "none"}, "notes_on_the_results": {"notes": ["The parameters are for atoms at rest. Velocities are for the γ ray of 77.3 keV. The splitting has the sign of eQVzz, for the ground level's tabulated quadrupole moment Q of +547 mb (Stone, IAEA, INDC(NDS)-0833, 2021).", "At Au the isomer shift comes out as +3.88 mm/s.", "By Löwdin's projections in the DFT code, Au's d orbitals hold 9.66 electrons, and dxy + dx²−y² − (dxz + dyz)/2 − dz² is −0.07, with z along the axis of Vzz. These counts move charge from anions to cations, so they compare only between sites with like neighbours, and to about 0.03 electron. A positive imbalance makes Vzz more positive, but uneven p orbitals, which aren't counted, often outweigh it.", "The isomer shift is against a source in Pt, from the density at the nucleus by a straight line that is fitted to the measured shifts of 12 sites. It misses those by nearly a fifth of their range, so the shift isn't given as a value."]}, "run_times": {"this_property": ["r²SCAN single point with electric field gradients (11 atoms, 675 k-points): 93 s on 4 vCPUs (Intel Xeon).", "r²SCAN single point with electric field gradients on a coarser k-mesh as a check (11 atoms, 324 k-points): 72 s on 4 vCPUs (Intel Xeon).", "r²SCAN single point (11 atoms, 324 k-points): 73 s on 4 vCPUs (AMD EPYC).", "Together these used 16 vCPU-minutes."]}}